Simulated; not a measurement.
{"property": "adsorption energy", "adsorbate": "BiMe3", "adsorbate_name": "trimethylbismuth", "adsorbate_formula": "C3H9Bi", "surface": "α-cristobalite SiO₂(101) with 4.9 single silanols per nm²", "series": ["Adsorption of compounds of Bi on α-cristobalite SiO₂(101) with 4.9 single silanols per nm², changing the ligands", "Adsorption of the compounds MMe3 on α-cristobalite SiO₂(101) with 4.9 single silanols per nm², changing the central atom M", "Adsorption of BiMe3 on the metals, nitrides and oxides that meet in selective deposition, changing the surface"], "definition": "The energy of the slab with one adsorbate, less those of the relaxed clean slab and the free adsorbate, so that a negative one means binding. It has no zero-point, thermal or spin–orbit term.", "method": "Plane-wave PAW DFT, with a dipole correction and Gaussian smearing of 0.01 eV, extrapolated to none. r²SCAN+rVV10 relaxed the slabs at a cutoff of 570 eV with the Γ point. rev-vdW-DF2, RPBE-D3, HSE06-D3 and ωB97M-V are self-consistent single points on those structures, at 510 eV (570 for ωB97M-V). D3 is the dftd3 library's, with zero damping for RPBE and Becke–Johnson damping for HSE06. The free adsorbate is in a box, at Γ, relaxed from a conformer that the learned potential OrbMol chose. The DFT code's cutoffs are the middle of a smooth edge, and its single points have its search for lower electronic states. The slab's runs have no spin, and that with the adsorbate was tested for a magnetic state.", "slab": "The slab was cut from the bulk crystal, with two sheets of tetrahedra. Its lowest layers are held at the bulk's places, and their cut bonds are capped with H. Its top was annealed with the learned potential PET-MAD-S 1.6, and r²SCAN+rVV10 then chose among several forms. Its cell has 64 O, 32 Si and 16 H, and one adsorbate on one side, which is 0.61 per nm².", "search": "The learned potential PET-MAD with D3 and another learned potential proposed poses from 240 starts and 48 further moves. DFT took a few steps in 10 trials, and went on to relax 4. The search was for the whole molecule, and didn't look for its reactions, whose products may lie much lower. Starts were put in contact, so a barrier may lie between the gas and a structure here.", "known_errors": "Against 14 measured energies of small molecules on hydroxylated silica, r²SCAN+rVV10 failed our check. It missed them by 0.51 eV on average (95% of their mean), mostly binding too strongly, and changes between like cases by 0.30 eV (326%). The other methods' errors in the energies were 83% in rev-vdW-DF2, 78% in RPBE-D3, 101% in HSE06-D3 and 93% in ωB97M-V. All but one of those cases set a powder against the best site of a small patch of glass, which has deep hollows and strained Si. They leave out additions across a Si–O bond, by a rule made after the first results. On quartz, the one crystal, r²SCAN+rVV10's error was 5%. None of those adsorbates had Bi. In 76 adsorptions of molecules on silicon and, less often, its oxide and nitride, mostly weak ones, the mean differences from our values corrected to CCSD(T) were 8% (0.05 eV) for r²SCAN+rVV10, 10% for rev-vdW-DF2, 12% for ωB97M-V, 15% for RPBE-D3 and 17% for HSE06-D3. In 70 random cases, two searches that were at least as thorough as this one differed by over 0.05 eV in five (by up to 1.2 eV, or about 50%), and in a sixth only one of them found a minimum with the molecule whole. So a lower structure is missed in a few per cent or more. In 25 cases, 1.3 to 2 times the area moved the energy by 0.02 eV on average (1%), and 0.19 at most. In 27 cases on nine crystalline faces, a slab half as thick again moved it by 0.01 eV on average (1%) and 0.08 at most, but on rutile TiO₂(110) the thickness moved it by up to 0.3 eV (12%).", "adsorption_energy_eV": {"r²SCAN+rVV10": -0.48, "rev-vdW-DF2": -0.4, "RPBE-D3": -0.46, "HSE06-D3": -0.56, "ωB97M-V": -0.49}, "agreement": "The 5 functionals agree on the sign. They span 0.16 eV, or 33% of r²SCAN+rVV10's value.", "in_r²SCAN+rVV10": {"geometry": {"about": "A bond here is a distance within 0.4 Å of the sum of two covalent radii, or 0.3 Å with H.", "binding": "No atom of it is within bonding distance of the surface, and it has no ordinary hydrogen bond.", "pair_that_comes_nearest_to_a_bond_ang": {"adsorbate C to surface H": 2.34}, "height_of_its_lowest_C_over_the_outermost_O_ang": 1.23, "its_most_changed_bonds_free_and_adsorbed_ang": {"Bi–C": [[2.264, 2.276], [2.264, 2.267], [2.263, 2.263]]}, "largest_move_in_the_slab_but_for_H_ang": {"O": 0.23}, "shortest_distance_to_its_periodic_images_ang": 7.74}, "parts_of_the_energy_eV": {"straining_the_slab": 0.05, "straining_the_adsorbate": 0.01, "joining_the_two_in_those_shapes": -0.54}, "rVV10's_term_within_the_whole_eV": -0.26, "bader_charges_e": {"net_on_the_adsorbate's_atoms": 0.03}, "dipole_of_the_free_adsorbate_debye": 0.24, "shift_of_the_vacuum_level_on_adsorption_eV": -0.13, "structure": {"about": "In Å, from the slab's nearest atom, with z along the outward normal.", "cell_ang": [[12.857, 0.0, 0.0], [-2.052, 12.692, 0.0], [0.0, 0.0, 29.0]], "adsorbate": ["Bi 2.01 -3.51 2.17", "C 1.18 -5.15 0.85", "H 0.10 -5.03 0.82", "H 1.45 -6.11 1.27", "H 1.59 -5.06 -0.16", "C 0.82 -1.86 1.15", "H 1.36 -1.59 0.25", "H 0.76 -1.02 1.84", "H -0.17 -2.25 0.91", "C 0.38 -3.84 3.71", "H -0.58 -3.89 3.20", "H 0.56 -4.78 4.23", "H 0.38 -3.03 4.43"], "nearest_atoms_of_the_slab": ["H 0.00 0.00 0.00", "H 3.42 -0.16 -0.30", "H -1.86 -6.38 -0.18", "O 1.85 -3.64 -2.40", "O 3.63 -2.59 -0.72", "O 0.48 -1.48 -2.28", "O -2.30 -5.55 -0.39", "O -0.25 0.58 -0.73", "O 3.06 -6.99 -1.71", "O -0.69 -3.84 -1.73", "O 0.47 -7.15 -2.16", "O 1.46 -8.74 -0.39", "O 3.31 0.79 -0.34", "Si 3.40 -3.27 -2.19", "Si -1.95 -4.84 -1.81", "Si -0.39 -0.12 -2.19", "Si 1.80 -8.00 -1.80", "Si 0.37 -3.04 -2.67", "H 4.55 -2.60 -0.40", "O 4.22 -4.65 -2.31", "Si 4.11 -6.22 -2.67", "H 1.88 -9.60 -0.23"]}}, "orbital_levels_from_the_vacuum_eV": {"about": "A thin slab's edges differ from a thick crystal's, and may be those of either face. An empty level within 1.2 eV of the vacuum is left out.", "r²SCAN+rVV10": {"clean_slab_over_the_whole_zone": {"highest_filled": -8.31, "lowest_empty": -1.59}, "free_adsorbate": {"highest_filled": -5.81}, "with_the_adsorbate_on_the_mesh": {"highest_filled": -5.92, "lowest_empty": -1.45, "shares_of_those_on_the_adsorbate": [0.97, 0.07]}}, "HSE06": {"clean_slab_over_the_whole_zone": {"highest_filled": -9.17, "lowest_empty": -1.4}, "free_adsorbate": {"highest_filled": -6.21}, "with_the_adsorbate_on_the_mesh": {"highest_filled": -6.29, "lowest_empty": -1.25, "shares_of_those_on_the_adsorbate": [0.97, 0.1]}}}, "runs_below": "They are those on the slab with its adsorbate, and any that ran out of memory. The references' had like inputs, and are left out with their warnings. The first steps were stopped after six on purpose, which the DFT code can call a failure.", "run_times": ["relaxations with a learned potential, and not DFT (125 atoms): 44 s on one shared H100.", "search for poses with the learned potential PET-MAD-S 1.6.0 and D3 (125 atoms): 2,363 s on 16 vCPUs (AMD EPYC).", "r²SCAN+rVV10 first steps from several poses in the DFT code, 3 runs (125 atoms): 232 to 718 s each on 8 vCPUs (AMD EPYC, Intel Xeon).", "r²SCAN+rVV10 relaxation, 4 runs (125 atoms): 33 to 461 s each on 8 vCPUs (AMD EPYC).", "r²SCAN+rVV10 single point (125 atoms): 342 s on 8 vCPUs (AMD EPYC).", "run in the DFT code that needed more memory: 141 s on 8 vCPUs (AMD EPYC).", "r²SCAN+rVV10 single point (125 atoms): 133 s on 16 vCPUs (AMD EPYC).", "rev-vdW-DF2 and RPBE single points (125 atoms): 48 s on 8 vCPUs (AMD EPYC).", "HSE06 single point (125 atoms): 12 s on one H200.", "ωB97M-V single point (125 atoms): 19 s on one H200."]}